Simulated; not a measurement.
{"material": "Hf(0001) on LaOCl(001) (matlockite structure)", "family": "metal films on oxides and halides", "design": {"metal": "Hf(0001)", "substrate": "LaOCl(001)"}, "interface": "Hf(0001) on LaOCl(001) (matlockite structure)", "metal_structure": "hcp", "model": "A clean film on a clean face, at 0 K. It is strained to a common cell with at least six of its atoms to a layer, and never to a smaller one or a multiple of that, even where the two lattices match, so it usually meets the face at many different sites. The work of adhesion is the work to part them, or twice the metal's surface energy if that is less. The contact angle follows from it by the Young–Dupré equation.", "method": "r²SCAN+rVV10 with PAW at 450 eV, in the DFT code. The learned potential PET-MAD searched for the face's reconstruction and the film's placing, and DFT relaxed the lowest that it found, with the ceramic's lower half held and the film's outer layers rigid. There is no dipole correction. Each material's crystal and surface energy, and an insulator's band edges, were calculated once beforehand, and aren't among this design's timed runs.", "check_against_measurements": {"summary": "The work of adhesion was compared with published wetting, mostly read at second hand (Harding 1970, Ogino 1973, Li 1992, Gladkikh 2015, and others). Nearly all is of liquid drops, whose works were divided by 0.78, the median ratio of the liquids' measured tensions to the calculated surface energies. On 46 pairs, changes were 0.73 J/m² off, against 0.84 for predicting none, but changes of substrate alone were no better than predicting none, and Fe, Co and Ni on silica came out about 1 J/m² too low. So the least change is supported only for a change of metal. A single contact angle, fitted to all pairs, does better, at 0.60. Pairs that reacted in the laboratory were left out, though some are allowed here, such as Ti on MgO. The angle was not scored, and the height and the barrier are unchecked. Three pairs that were found later, on Y₂O₃ and BaTiO₃, were missed by 0.4 to 0.6 J/m², and leave those figures nearly as they are. Only 16 of the listed crystals were compared, so the rest are unchecked, as are films of Sb, Bi and compounds.", "properties": {"work of adhesion": {"bar": "missed, with an error in a change of 0.73 J/m² where at most 0.45 was allowed, and 73% of signs right where 80% were needed", "least_change_taken_as_resolved": "0.8 J/m²"}}, "failed": {"a work of adhesion's change between two substrates": "an error in a change of 0.68 J/m², against a bar of 0.45 and 0.60 for predicting no change"}}, "known_limit": "The work to part is the strained film's, while the metal's surface energy is the unstrained one. The contact angle, the cap on the work of adhesion and any interface energy therefore mix the two, and may be biased where the strain changes the film's area by over 5%, as it does in this cell. The size of that bias wasn't calculated.", "warnings": ["A barrier below about 1 eV may be no barrier at all, since r²SCAN's Fermi level stops near its own conduction edge, which lies up to 0.8 eV below HSE06's."], "caution": "Some of these results are doubtful; see the notes after them.", "work_of_adhesion_J_per_m2": 0.9, "work_to_part_J_per_m2": 0.9, "work_to_part_before_sides_relax_J_per_m2": 1.18, "work_to_part_by_PET_MAD_J_per_m2": 0.62, "given_back_as_sides_relax_J_per_m2": {"film": 0.03, "ceramic": 0.25}, "contact_angle_degrees": 126, "metal_surface_energy_J_per_m2": 2.17, "ceramic_surface_energy_mean_of_both_faces_J_per_m2": 0.38, "first_layer_above_highest_ceramic_atom_angstrom": 1.86, "first_layer_to_nearest_ceramic_atom": {"Hf–Cl": {"least_angstrom": 2.6, "mean_angstrom": 2.7, "film_atoms": 9, "film_atoms_near_the_least": 9, "near_means_within_angstrom": 0.35}, "Hf–La": {"least_angstrom": 3.79, "mean_angstrom": 3.97, "film_atoms": 9, "film_atoms_near_the_least": 7, "near_means_within_angstrom": 0.35}, "Hf–O": {"least_angstrom": 4.76, "mean_angstrom": 4.88, "film_atoms": 9, "film_atoms_near_the_least": 9, "near_means_within_angstrom": 0.35}}, "in_the_top_angstrom_of_a_cell_of_the_bare_face": "1 Cl", "area_angstrom2": 84.1, "film_principal_strains": [0.0512, 0.0115], "angle_as_laid_between_film_shortest_in_plane_bond_and_face_shortest_repeat_degrees": 15.9, "k_mesh": [5, 2, 1], "electron_barrier_with_HSE06_edges_eV": 0.91, "ceramic_HSE06_gap_on_its_mesh_eV": 5.64, "barrier_range_over_the_middle_atoms_eV": 0.25, "barrier_definition": "The bulk's HSE06 conduction edge, lined up on the electrostatic potential at the slab's middle atoms, less the slab's r²SCAN+rVV10 Fermi level. The range is the span of those atoms' line-ups. That span is between single sites of a thin, relaxed slab, and isn't the mean's error. In 173 test designs the innermost atoms alone moved the mean by at most about 0.25 eV.", "bulk_HSE06_and_r2SCAN_edges_seconds_on_16_CPUs": 13, "crystals": ["LaOCl is indexed in P4/nmm, with a = 4.102 Å, c = 6.897 Å, as DFT relaxed it. It started from the Crystallography Open Database's entry 2101549, which PET-MAD relaxed first."], "structure_relaxed_by_PET_MAD": {"cell_angstrom": [[4.102, 4.102, 0.0], [-8.203, 12.305, 0.0], [0.0, 0.0, 32.87]], "elements": ["Cl", "Cl", "Cl", "Cl", "Cl", "La", "La", "La", "La", "La", "O", "O", "O", "O", "O", "O", "O", "O", "O", "O", "La", "La", "La", "La", "La", "Cl", "Cl", "Cl", "Cl", "Cl", "Cl", "Cl", "Cl", "Cl", "Cl", "La", "La", "La", "La", "La", "O", "O", "O", "O", "O", "O", "O", "O", "O", "O", "La", "La", "La", "La", "La", "Cl", "Cl", "Cl", "Cl", "Cl", "Hf", "Hf", "Hf", "Hf", "Hf", "Hf", "Hf", "Hf", "Hf", "Hf", "Hf", "Hf", "Hf", "Hf", "Hf", "Hf", "Hf", "Hf", "Hf", "Hf", "Hf", "Hf", "Hf", "Hf", "Hf", "Hf", "Hf", "Hf", "Hf", "Hf", "Hf", "Hf", "Hf", "Hf", "Hf", "Hf"], "positions_angstrom": [[-2.052, 8.202, 5.5], [-2.052, 12.303, 5.5], [-6.153, 12.303, 5.5], [2.05, 4.1, 5.5], [-2.052, 4.1, 5.5], [-4.103, 10.253, 6.896], [-4.103, 14.354, 6.896], [-0.002, 2.05, 6.896], [-0.002, 6.151, 6.896], [-0.002, 10.253, 6.896], [-4.103, 8.202, 8.108], [-4.103, 12.303, 8.108], [4.1, 4.1, 8.108], [-0.002, 4.1, 8.108], [-0.002, 8.202, 8.108], [-2.052, 10.253, 8.108], [-6.154, 10.253, 8.108], [2.049, 2.05, 8.108], [2.049, 6.151, 8.108], [-2.052, 6.151, 8.108], [-2.052, 8.202, 9.319], [-2.052, 12.303, 9.319], [-6.154, 12.303, 9.319], [2.049, 4.1, 9.319], [-2.052, 4.1, 9.319], [-4.102, 10.254, 10.651], [-4.102, 14.355, 10.651], [0.0, 2.051, 10.651], [0.0, 6.152, 10.651], [-4.102, 6.152, 10.651], [-2.058, 8.189, 12.491], [-2.064, 12.313, 12.521], [-6.168, 12.327, 12.567], [2.08, 4.079, 12.568], [-2.036, 4.082, 12.523], [-4.119, 10.264, 13.766], [-4.083, 14.351, 13.84], [0.007, 2.059, 13.843], [0.022, 6.123, 13.77], [-0.013, 10.229, 13.724], [-4.09, 8.187, 15.006], [-4.089, 12.305, 15.078], [4.119, 4.102, 15.163], [0.006, 4.109, 15.083], [-0.023, 8.173, 15.006], [-2.067, 10.218, 15.002], [-6.132, 10.246, 15.08], [2.067, 2.05, 15.166], [2.067, 6.151, 15.079], [-2.054, 6.151, 15.009], [-2.068, 8.177, 16.194], [-1.99, 12.234, 16.183], [-6.132, 12.303, 16.283], [2.066, 4.106, 16.281], [-2.11, 4.153, 16.187], [-4.177, 10.492, 17.832], [-3.51, 13.962, 17.97], [-0.358, 2.637, 17.97], [0.29, 6.052, 17.851], [-0.102, 10.144, 17.526], [-3.782, 15.684, 19.907], [-4.732, 12.428, 19.866], [-1.441, 13.281, 19.902], [-5.98, 17.788, 19.869], [-6.843, 14.631, 19.904], [-8.366, 20.157, 19.831], [-5.135, 21.088, 19.902], [-10.576, 22.361, 19.829], [-7.324, 23.392, 19.848], [-4.166, 17.476, 22.301], [-5.051, 14.258, 22.295], [-1.91, 15.158, 22.255], [-6.492, 19.691, 22.222], [-7.367, 16.513, 22.253], [-8.696, 22.033, 22.243], [-9.628, 18.835, 22.281], [-2.837, 11.931, 22.227], [-7.797, 25.199, 22.281], [-3.759, 15.577, 24.856], [-4.67, 12.387, 24.856], [-1.48, 13.298, 24.856], [-6.037, 17.856, 24.856], [-6.949, 14.665, 24.856], [-8.316, 20.134, 24.856], [-5.126, 21.046, 24.856], [-10.594, 22.413, 24.856], [-7.404, 23.324, 24.856], [-4.214, 17.4, 27.37], [-5.126, 14.21, 27.37], [-1.936, 15.121, 27.37], [-6.493, 19.678, 27.37], [-7.404, 16.488, 27.37], [-8.772, 21.957, 27.37], [-9.683, 18.767, 27.37], [-2.847, 11.931, 27.37], [-7.86, 25.147, 27.37]]}, "structure_relaxed_by_DFT": {"cell_angstrom": [[4.102, 4.102, 0.0], [-8.203, 12.305, 0.0], [0.0, 0.0, 32.87]], "elements": ["Cl", "Cl", "Cl", "Cl", "Cl", "La", "La", "La", "La", "La", "O", "O", "O", "O", "O", "O", "O", "O", "O", "O", "La", "La", "La", "La", "La", "Cl", "Cl", "Cl", "Cl", "Cl", "Cl", "Cl", "Cl", "Cl", "Cl", "La", "La", "La", "La", "La", "O", "O", "O", "O", "O", "O", "O", "O", "O", "O", "La", "La", "La", "La", "La", "Cl", "Cl", "Cl", "Cl", "Cl", "Hf", "Hf", "Hf", "Hf", "Hf", "Hf", "Hf", "Hf", "Hf", "Hf", "Hf", "Hf", "Hf", "Hf", "Hf", "Hf", "Hf", "Hf", "Hf", "Hf", "Hf", "Hf", "Hf", "Hf", "Hf", "Hf", "Hf", "Hf", "Hf", "Hf", "Hf", "Hf", "Hf", "Hf", "Hf", "Hf"], "positions_angstrom": [[-2.052, 8.202, 5.5], [-2.052, 12.303, 5.5], [-6.153, 12.303, 5.5], [2.05, 4.1, 5.5], [-2.052, 4.1, 5.5], [-4.103, 10.253, 6.896], [-4.103, 14.354, 6.896], [-0.002, 2.05, 6.896], [-0.002, 6.151, 6.896], [-0.002, 10.253, 6.896], [-4.103, 8.202, 8.108], [-4.103, 12.303, 8.108], [4.1, 4.1, 8.108], [-0.002, 4.1, 8.108], [-0.002, 8.202, 8.108], [-2.052, 10.253, 8.108], [-6.154, 10.253, 8.108], [2.049, 2.05, 8.108], [2.049, 6.151, 8.108], [-2.052, 6.151, 8.108], [-2.052, 8.202, 9.319], [-2.052, 12.303, 9.319], [-6.154, 12.303, 9.319], [2.049, 4.1, 9.319], [-2.052, 4.1, 9.319], [-4.102, 10.254, 10.651], [-4.102, 14.355, 10.651], [0.0, 2.051, 10.651], [0.0, 6.152, 10.651], [-4.102, 6.152, 10.651], [-2.039, 8.209, 12.426], [-2.067, 12.331, 12.462], [-6.171, 12.334, 12.522], [2.086, 4.077, 12.522], [-2.019, 4.081, 12.462], [-4.108, 10.281, 13.76], [-4.089, 14.357, 13.877], [0.011, 2.054, 13.877], [0.037, 6.137, 13.761], [0.019, 10.262, 13.74], [-4.074, 8.24, 14.932], [-4.086, 12.309, 15.056], [4.113, 4.103, 15.164], [0.005, 4.109, 15.044], [0.004, 8.19, 14.943], [-2.053, 10.247, 14.941], [-6.135, 10.249, 15.044], [2.062, 2.052, 15.164], [2.066, 6.158, 15.056], [-2.004, 6.17, 14.934], [-2.031, 8.213, 16.154], [-1.964, 12.243, 16.198], [-6.118, 12.281, 16.288], [2.038, 4.126, 16.287], [-2.101, 4.177, 16.2], [-4.156, 10.414, 17.825], [-3.46, 13.956, 17.974], [-0.385, 2.676, 17.974], [0.183, 6.081, 17.827], [0.03, 10.27, 17.264], [-3.805, 15.708, 19.868], [-4.705, 12.423, 19.801], [-1.497, 13.268, 19.862], [-6.012, 17.831, 19.801], [-6.831, 14.63, 19.867], [-8.353, 20.204, 19.839], [-5.168, 21.042, 19.862], [-10.535, 22.391, 19.838], [-7.432, 23.302, 19.749], [-4.212, 17.505, 22.216], [-5.032, 14.221, 22.215], [-1.895, 15.205, 22.158], [-6.499, 19.691, 22.172], [-7.331, 16.539, 22.159], [-8.697, 22.043, 22.209], [-9.669, 18.841, 22.174], [-2.844, 11.936, 22.172], [-7.796, 25.171, 22.17], [-3.768, 15.573, 24.733], [-4.68, 12.383, 24.733], [-1.489, 13.295, 24.733], [-6.047, 17.852, 24.733], [-6.958, 14.662, 24.733], [-8.325, 20.13, 24.733], [-5.135, 21.042, 24.733], [-10.604, 22.409, 24.733], [-7.414, 23.32, 24.733], [-4.224, 17.396, 27.247], [-5.135, 14.206, 27.247], [-1.945, 15.117, 27.247], [-6.502, 19.675, 27.247], [-7.414, 16.485, 27.247], [-8.781, 21.953, 27.247], [-9.692, 18.763, 27.247], [-2.857, 11.927, 27.247], [-7.87, 25.143, 27.247]]}, "notes_on_the_results": {"warnings": ["The ceramic's top, from which the height is taken, is at its highest Cl, and 0.37 Å above the bare face's. Of the atoms in its outer 1 Å, 4 of 5 Cl have risen by 0.22 to 0.37 Å and 1 of 5 Cl has sunk by 0.34 Å.", "The ceramic itself would cleave for less than the work of adhesion, at 0.76 J/m²."]}, "run_times": ["search of a film's placings with PET-MAD (96 atoms): 98 s on 16 vCPUs (AMD EPYC).", "r²SCAN+rVV10 relaxation of a slab, 5 runs (36 to 96 atoms): 55 to 640 s each on 16 vCPUs (AMD EPYC, Intel Xeon).", "r²SCAN+rVV10 levels of a slab (96 atoms): 250 s on 16 vCPUs (Intel Xeon)."]}